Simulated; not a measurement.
{"formula": "Y2Pd3CuAl4", "space_group": "P-4m2", "property": "optical response and colour of a metal", "method": {"name": "r²SCAN", "program": "dft", "known_error": "In our tests on 21 metals, its reflectance near 633 nm missed the measured one by 4 percentage points in the median, but by 19 to 28 in copper, TiN and AuAl₂, and in an earlier test by 38 in VN."}, "notes": ["The spectrum is that of independent particles, without local fields or spin–orbit coupling. The free electrons' damping isn't calculated, but taken as 0.1 eV. The transitions between bands are smeared by 0.1 eV, and their lifetimes, which would smooth peaks and dips, are left out.", "A reflectance is a flat surface's at normal incidence, and the colour is that of its mirror reflection in daylight. They and ε are means over polarisations. The film is free-standing and has that mean ε, and the sunlight is AM1.5G. The sphere is far smaller than the wavelength, and a value for a range is a mean over photon energy. The dip is the lowest clear local minimum from 390 to 750 nm, and its place is only rough.", "The lowest plasmon is taken as the first energy at which ε₁ rises through zero with an ε₂ under 2, or under 5 if that zero is sharp. The strongest peak of energy loss can lie far higher. Over 8 eV ε₁ often grazes zero, so the plasmon can be many eV wide, and another zero could have counted. Its energy hasn't been tested against measurement."], "structure": {"cell": {"a": 4.255, "c": 10.039}, "sites": [["Y", "2g", 0, 0.5, 0.2441], ["Pd", "1a", 0, 0, 0], ["Pd", "2g", 0, 0.5, 0.6335], ["Cu", "1b", 0.5, 0.5, 0], ["Al", "1c", 0.5, 0.5, 0.5], ["Al", "1d", 0, 0, 0.5], ["Al", "2g", 0, 0.5, 0.8764]], "relaxed_in": "r²SCAN", "starting_structure": "a calculated one from the Alexandria database"}, "values": {"unscreened_plasma_energy_of_free_electrons_eV": 5.31, "least_unscreened_plasma_energy_over_polarisations_eV": 4.55, "polarisation_of_plasmon_and_onset": "across c", "lowest_plasmon_eV": 14.03, "interband_onset_eV": null, "reflectance_percent": {"450 nm": 43, "550 nm": 66, "633 nm": 74, "650 nm": 75}, "permittivity_at_633_nm": {"ε1": -12, "ε2": 8.5}, "dip_in_reflectance": {"wavelength_nm": 400, "reflectance_percent": 25}, "interband_ε2": {"0.5 eV": 90, "0.75 eV": 45, "1 eV": 24, "1.25 eV": 17, "1.5 eV": 17, "2 eV": 7.7, "3 eV": 4.4, "5 eV": 7.6}, "plasmonic_quality_−ε1/ε2_at_633_nm": 1.4, "colour_CIELAB": {"L*": 85, "a*": -1, "b*": 22, "C*": 22}, "sunlight_absorbed_by_an_opaque_piece_percent": 30, "daylight_through_a_10_nm_film_percent": 47, "width_of_hyperbolic_range_eV": 0.0, "absorption_of_a_small_sphere_in_water_um2_per_um3": {"400 to 700 nm": 36, "700 to 1350 nm": 4.1}, "mean_interband_ε2_from_800_to_2500_nm": 33}, "ground_state": {"method": "r²SCAN", "program": "dft", "energy_above_hull_meV_per_atom": 51, "magnetic_order": "none"}, "notes_on_the_results": {"notes": ["The free electrons' plasma energy is 5.31 eV (5.6 across c and 4.6 along c). The plasmon is given for light polarised across c, where the crystal conducts best. That polarisation's ε₁ first rises through zero at 3.03 eV, but with an ε₂ of 4.8 that is too damped to count as a plasmon. With such a loss a zero counts only if its width is under a fifth of its energy, and this one's width is 1.01 eV. The lowest zero that is sharp, or has little loss, is the plasmon at 14.03 eV.", "Up to 8 eV, the mean ε₂ of the transitions between bands has a local peak of 8.3 at 4.6 eV. For light polarised across c, the ε₂ of the transitions between bands is already over 1 at 0.3 eV, the lowest energy that is looked at, so no onset is given. A clear window, in which it stays under 1 just above the plasmon, is looked for only where the plasmon lies under 5 eV.", "At 633 nm, depending on the polarisation, it reflects 73% across c and 77% along c, a contrast of 4 points.", "Between 0.5 and 5 eV, a small sphere of it in water absorbs with its most prominent peak at 2.60 eV, where its cross-section for each volume is 55 μm² per μm³ and ε is −3.3 + 4.0i for the polarisation that absorbs most. The sphere's plasmon needs ε₁ near −3.5 and a small ε₂.", "From 4.49 eV to 4.78 eV, ε₁ is negative for one polarisation and positive for another, and that is the widest of several such stretches. But to count as hyperbolic it has to be larger in size than ε₂ in both, and no such range is 0.05 eV wide. Within that stretch it comes nearest at 4.58 eV, where ε is 0.41 + 7.9i across c and −0.51 + 9.2i along c."]}, "run_times": {"this_property": ["r²SCAN single point with independent-particle optics (10 atoms, 294 k-points, 147-point k-mesh for the optics, 137 bands, k·p interpolation between the k-points): 82 s on 4 vCPUs (AMD EPYC)."]}}